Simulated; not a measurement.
{"formula": "In2O3", "space_group": "Pbcn", "property": "point defect", "of": {"defect": "interstitial H"}, "method": {"name": "HSE06 supercell at one k-point, with the atoms held where r²SCAN left them after a search in PBEsol, and corrected for its size", "program": "VASP 6.6.1, with our DFT code for the band gap and the permittivities, and pydefect 0.10.1 for the correction", "known_error": "Hydrogen's levels were 0.09 eV from measured ones on average in eight semiconductors."}, "notes": ["Charges from +1 to −1 were calculated, in a supercell of 80 atoms whose images lie 11.0 Å apart. There, at one mean-value k-point, away from Γ, VASP relaxed twelve defect structures with PBEsol, and then, with r²SCAN, the best at each charge that the defect held. A relaxation stops, often at its first step in the second functional, once it is predicted to gain under 4 meV more in the first or 8 meV in the second, and that gain is counted. One that runs out of steps may have up to 50 meV left. The size correction (after Kumagai and Oba) uses a static permittivity of 12.1 to 15.0 by axis.", "Only its likeliest places were calculated, so a lower one may have been missed. Only the nearest neighbours are listed, so longer bonds may be left out.", "The remaining notes are on the crystal's structure and ground state.", "The gap of an oxide of Zn, Cd, In or tetravalent Sn in r²SCAN is often half the real one."], "caution": "Some of these results are doubtful; see the notes after them.", "values": {"host_band_gap_eV": 2.48, "stable_charges": [1, 0], "transition_levels": [{"charges": "+1/0", "above_valence_band_eV": 2.46, "below_conduction_band_eV": 0.01, "kind": "shallow donor"}]}, "structure": {"cell": {"a": 7.974, "b": 5.516, "c": 5.611}, "sites": [["In", "8d", 0.1146, 0.2475, 0.0288], ["O", "4c", 0, 0.9573, 0.25], ["O", "8d", 0.1508, 0.3903, 0.3955]], "relaxed_in": "r²SCAN", "starting_structure": "a calculated one from the Materials Project"}, "ground_state": {"method": "r²SCAN", "program": "our DFT code", "energy_above_hull_meV_per_atom": 39, "magnetic_order": "none"}, "notes_on_the_results": {"notes": ["VASP then ran HSE06 on two of the defect's structures and on the perfect cell, with the atoms held. Those are the states that were stable in r²SCAN or might become so, and the hybrid hasn't tested any other charge. The valence-band top is the perfect cell's highest level, moved by r²SCAN's step from its k-point to the true top, and the gap of 2.5 eV is HSE06's by our DFT code.", "As the Fermi level rises through the gap, the defect's charge goes from +1 to 0. (+1/0) is shallow: no deeper state of its electron was found, and a hydrogen-like model with a calculated band mass of 0.18 free-electron masses binds it by roughly 0.014 eV. No negative state was found to be stable in the gap.", "Counting from the valence-band top, the study from r²SCAN's energies, in the same gap, has (+1/0) shallow, about 0.014 eV from the conduction-band bottom by a hydrogen-like model.", "At a charge of +1, it has 1 O at 1.02 Å.", "In HSE06 some of the charge is in a band at a charge of 0, so that state is left out.", "These further numbers aren't settled. A state at a charge of 0 isn't counted, since some of the charge is in a band. If it is counted, then by HSE06's own states, at +1 and 0, (+1/0) lies 0.78 eV inside the conduction band. The energy of so spread an electron depends on the cell. At its one k-point, the perfect crystal's lowest empty level lies 1.04 eV above the conduction-band bottom, and the electron gains up to 0.13 eV by exchange with itself.", "A shallow level's depth isn't the hybrid's own, since the model takes its mass and permittivity from the study in r²SCAN. HSE06 often makes so wide a gap too narrow, by a few tenths of an eV or, in the widest, by over 2 eV, so levels may lie further from one edge or both than is given, and one just inside the true gap may be missed.", "The remaining notes are on the crystal's structure and ground state.", "The crystal lies 39 meV per atom above another structure of this formula, a measured one (COD 2310009) in space group Ia-3."]}, "run_times": {"this_property": ["Our DFT code, r²SCAN single point (20 atoms, 36 k-points): 10 s on 4 vCPUs (AMD EPYC).", "Our DFT code, HSE06 single point with band energies (20 atoms, 32 k-points, bands at 2 k-points): 2.6 min on 16 vCPUs (Intel Xeon).", "Our DFT code, r²SCAN single point with band energies (20 atoms, 90 k-points, bands at 4 k-points): 10 s on 4 vCPUs (AMD EPYC).", "Our DFT code, r²SCAN DFPT Γ-point phonons, permittivity and Born charges with their ground state (20 atoms, 72 k-points, further k-points of its own for the field's response): 2.3 min on 16 vCPUs (AMD EPYC).", "pydefect, finite-size charge corrections, 13 runs: 1 to 4 s each on 4 vCPUs, summing to 27 s.", "Its runs, timed or not, include those on the perfect crystal, and the semilocal search for the defect's structures."]}}